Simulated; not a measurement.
{"formula": "V12GaAs3", "space_group": "Pmmm", "property": "electric field gradients and quadrupole couplings", "method": {"name": "r²SCAN", "program": "dft", "known_error": "In our tests on 74 crystals, 83 quadrupole couplings of various elements lay typically 10% from the measured ones, and within 25% four times in five, though small ones can be far off."}, "notes": ["The gradients are for atoms at rest. Vzz is the tensor's principal value of largest size. A coupling is the size of eQVzz/h, for the isotope's tabulated quadrupole moment Q (Stone, IAEA, INDC(NDS)-0833, 2021). A site's number counts its element's sites in the structure's order."], "caution": "Some of these results are doubtful; see the notes after them.", "values": {"sites": {"V1": {"Vzz_1e21_V_per_m2": -2.07, "asymmetry": 0.28, "isotope": "51V", "quadrupole_coupling_size_MHz": 2.61, "highest_NQR_line_MHz": 0.554}, "V2": {"Vzz_1e21_V_per_m2": -0.88, "asymmetry": 0.74, "isotope": "51V", "quadrupole_coupling_size_MHz": 1.1, "highest_NQR_line_MHz": 0.222}, "V3": {"Vzz_1e21_V_per_m2": -1.71, "asymmetry": 0.33, "isotope": "51V", "quadrupole_coupling_size_MHz": 2.15, "highest_NQR_line_MHz": 0.455}, "V4": {"Vzz_1e21_V_per_m2": -0.65, "asymmetry": 0.01, "isotope": "51V", "quadrupole_coupling_size_MHz": 0.815, "highest_NQR_line_MHz": 0.175}, "V5": {"Vzz_1e21_V_per_m2": -1.2, "asymmetry": 0.31, "isotope": "51V", "quadrupole_coupling_size_MHz": 1.5, "highest_NQR_line_MHz": 0.319}, "Ga": {"Vzz_1e21_V_per_m2": 0.64, "asymmetry": 0.63, "isotope": "69Ga", "quadrupole_coupling_size_MHz": 2.65, "highest_NQR_line_MHz": 1.41}, "As1": {"Vzz_1e21_V_per_m2": -1.0, "asymmetry": 0.47, "Vzz_axis": "along c", "isotope": "75As", "quadrupole_coupling_size_MHz": 7.53, "highest_NQR_line_MHz": 3.9}, "As2": {"Vzz_1e21_V_per_m2": 0.03}}}, "structure": {"cell": {"a": 4.721, "b": 4.722, "c": 9.432}, "sites": [["V", "2i", 0.2481, 0, 0], ["V", "2j", 0.2483, 0, 0.5], ["V", "2r", 0, 0.5, 0.1261], ["V", "2r", 0, 0.5, 0.3739], ["V", "4v", 0.5, 0.2473, 0.2523], ["Ga", "1f", 0.5, 0.5, 0], ["As", "1h", 0.5, 0.5, 0.5], ["As", "2q", 0, 0, 0.2498]], "relaxed_in": "r²SCAN", "starting_structure": "a guess, made by putting other elements into another crystal's structure, and relaxing or resizing it with learned potentials"}, "ground_state": {"method": "r²SCAN", "program": "dft", "energy_above_hull_meV_per_atom": 13, "magnetic_order": "none"}, "notes_on_the_results": {"notes": ["By Löwdin's projections, As1's p orbital along the axis of Vzz holds 1.31 electrons, and the two across it 1.30 each on average; As2's p orbital along the axis of Vzz holds 1.30 electrons, and the two across it 1.30 each on average. These counts move charge from anions to cations, so they compare only between sites with like neighbours, and to about 0.03 electron. In our tests an imbalance of under 0.2 electron followed the gradient poorly.", "At V1, V2, V3, V4, V5 and Ga, a coarser mesh of k-points may change the gradient by up to a quarter, or by 0.04 × 10²¹ V/m² where it is small.", "At As2 the asymmetry comes out as 0.83, with Vzz along a, and 75As's coupling and highest NQR line as 0.19 and 0.105 MHz. Only Vzz is given as a value, and it shows only that the gradient is near zero, since in a metal so small a one may be mostly the k-mesh's noise.", "Where the asymmetry is near 1, Vzz's sign and axis say little."]}, "run_times": {"this_property": ["r²SCAN single point with electric field gradients, 2 runs (16 atoms): 15 s (448 k-points) and 51 s (900 k-points) on 16 vCPUs.", "r²SCAN single point (16 atoms, 448 k-points): 46 s on 16 vCPUs (Intel Xeon).", "Together these used 30 vCPU-minutes."]}}